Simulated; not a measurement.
{"formula": "Cr2OCl2", "space_group": "Fddd", "property": "effective masses", "method": {"name": "r²SCAN+U without spin–orbit coupling or phonons, as the bare bands' conductivity masses, averaged over each edge's carriers at 300 K", "program": "The DFT code and BoltzTraP2 26.3.1"}, "notes": ["A carrier's mass is the harmonic mean over directions.", "The distance to the next band is the least at one k-point, among the states within 0.1 eV of the edge.", "The moments are held in their order, which a real crystal may have lost at 300 K. Another order, even of nearly the same energy, can halve or double a heavy mass.", "These masses can depend strongly on the U, and with the same U two codes differed by a quarter in one of our tests. Real carriers in such a crystal may hop as small polarons, which are left out.", "Coordinates of k are in the reciprocal axes of the conventional cell.", "The remaining notes are on the crystal's structure and ground state.", "In our tests on five chlorides and bromides, the gap in r²SCAN with a U was up to 1.5 eV too narrow.", "r²SCAN+U can choose the wrong magnetic order, or give one to a crystal that really has none."], "caution": "Some of these results are doubtful; see the notes after them.", "structure": {"origin_choice": 2, "cell": {"a": 7.341, "b": 10.218, "c": 10.058}, "sites": [["Cr", "16c", 0, 0, 0], ["O", "8a", 0.125, 0.125, 0.125], ["Cl", "16g", 0.125, 0.125, 0.4294]], "relaxed_in": "r²SCAN+U (U = 1 eV on Cr)", "starting_structure": "a calculated one from the Open Quantum Materials Database"}, "values": {"electron_mass_mₑ": 3.5, "electron_masses_by_direction_mₑ": {"along b": 3.1, "along c": 3.2, "along a": 4.6}, "electron_density_of_states_mass_mₑ": 6.3, "effective_density_of_conduction_states_at_300_K_per_cm3": 4e+20, "conduction_bottom_at": "near k = (0, 0.75, 0.08)", "distance_to_the_next_conduction_band_of_its_spin_eV": 0.0, "hole_mass_mₑ": 2.7, "hole_masses_by_direction_mₑ": {"along a": 2.1, "along b": 2.7, "along c": 3.7}, "hole_density_of_states_mass_mₑ": 2.6, "effective_density_of_valence_states_at_300_K_per_cm3": 1e+20, "valence_top_at": "zone-boundary point k = (1, 0, 0)", "distance_to_the_next_valence_band_of_its_spin_eV": 0.26}, "ground_state": {"method": "r²SCAN+U", "program": "dft", "energy_above_hull_meV_per_atom": 51, "magnetic_order": "antiferromagnetic"}, "notes_on_the_results": {"notes": ["The remaining notes are on the crystal's structure and ground state.", "The lowest calculated mixture of competing phases rests on the fitted energy of Cr, with which that metal's compounds are usually off by 0.1 eV for each of its atoms, and seldom by over 0.3. Alloys and other metal-rich compounds of Cr are left out in r²SCAN+U, and one of them might lower the mixture."], "on_the_method": {"known_error": "We have no test on magnets or on bands as narrow as its electrons', whose masses depend strongly on the functional and the U, and whose real carriers often hop as small polarons."}}, "run_times": {"this_property": ["r²SCAN+U single point with band energies, 6 runs (10 atoms, 6×6×6 k-mesh, spin-polarised): from 9 s (bands at 78 k-points) to 48 s (bands at 265 k-points) on 16 vCPUs, summing to 2.5 min.", "BoltzTraP2, band interpolation and Boltzmann transport (10 atoms, 10 bands, 585 irreducible k-points): 12 s on 4 vCPUs (AMD EPYC).", "Together these used 41 vCPU-minutes."]}}